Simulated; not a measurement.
{"formula": "TlCd2InCl6", "space_group": "C2/c", "property": "orbital make-up of the electronic states", "method": {"name": "r²SCAN+rVV10, with Löwdin's projections of the states", "program": "our DFT code", "known_error": "In our tests on 61 crystals, our DFT code and VASP agreed within 0.05 eV on a centre and 1 point on a share nine times in ten, but another choice of orbitals often changes a share by 10 to 60% of itself, and typically moves a centre by 0.1 eV, or by 0.3 for an early metal's d and 0.7 for a metal's p."}, "notes": ["Our DFT code projects the states on free atoms' orbitals, made orthogonal by Löwdin's method, and our own script averages over energy, so counts and shares are approximate.", "A shell's centre is the mean energy of the middle 80% of its filled states, over all its element's atoms, and its marks are the means around their 10% and 90% points. Its count includes its share of the bonds, so a formally empty shell has one too.", "In our tests against measurement (in arXiv:1505.05245 and arXiv:2007.11150), r²SCAN put the d states of Zn and Cd 1.6 to 3.2 eV too high.", "Energies are from the valence-band top, and states are counted down to −17 eV. A shell may have gaps between its marks, so its centre is a mean and needn't be a level. Weight in a distant band can pull a mark far out, and the centre too.", "The shares of the highest filled and the lowest empty state are means over any states that are degenerate with them. Those within 0.3 eV can differ, since a flatter band nearby can outweigh that state.", "These states are calculated without spin–orbit coupling, which would split In 5p and Tl 6p.", "The remaining notes are on the crystal's structure and ground state.", "Without spin–orbit coupling, the gap in r²SCAN+rVV10 of a halide of Tl or Pb is typically about 10% too narrow."], "caution": "Some of these results are doubtful; see the notes after them.", "values": {"filled_shells": {"Tl 6s": {"electrons_per_atom": 2.0, "centre_eV": -3.47, "lower_mark_eV": -4.9, "upper_mark_eV": -0.9}, "Tl 6p": {"electrons_per_atom": 0.8, "centre_eV": null, "lower_mark_eV": null, "upper_mark_eV": -2.1}, "Cd 4d": {"electrons_per_atom": 10.0, "centre_eV": -7.86, "lower_mark_eV": -8.1, "upper_mark_eV": -7.4}, "In 5s": {"electrons_per_atom": 1.9, "centre_eV": -1.92, "lower_mark_eV": -4.9, "upper_mark_eV": -0.1}, "In 5p": {"electrons_per_atom": 0.9, "centre_eV": null, "lower_mark_eV": null, "upper_mark_eV": -2.0}, "Cl 3p": {"electrons_per_atom": 5.6, "centre_eV": -2.62, "lower_mark_eV": -4.4, "upper_mark_eV": -1.4}}, "shares_within_0.3_eV_of_the_valence_band_top_percent": {"In 5s": 48, "Cl 3p": 47, "In 5p": 1, "Cd 4d": 1, "the rest": 3}, "shares_within_0.3_eV_of_the_conduction_band_bottom_percent": {"In 5p": 40, "Cl 3p": 14, "Tl 6p": 3, "the rest": 43}, "shares_of_the_highest_filled_state_percent": {"Cl 3p": 54, "In 5s": 41, "In 5p": 1, "Cd 4d": 1, "the rest": 2}, "shares_of_the_lowest_empty_state_percent": {"In 5p": 20, "Cl 3p": 12, "Tl 6p": 12, "the rest": 57}}, "structure": {"cell": {"a": 14.443, "b": 10.989, "c": 7.107, "beta": 97.13}, "sites": [["Tl", "4e", 0, 0.168, 0.25], ["Cd", "8f", 0.2315, 0.1149, 0.6794], ["In", "4e", 0, 0.5381, 0.25], ["Cl", "8f", 0.1349, 0.3536, 0.0711], ["Cl", "8f", 0.1502, 0.3145, 0.5741], ["Cl", "8f", 0.1381, 0.0308, -0.0459]], "relaxed_in": "r²SCAN+rVV10", "starting_structure": "a calculated one from the Alexandria database"}, "ground_state": {"method": "r²SCAN+rVV10", "program": "our DFT code", "energy_above_hull_meV_per_atom": 83, "magnetic_order": "none"}, "notes_on_the_results": {"notes": ["Part of Tl 6p lies far down, among the s bands, which pull its lower mark down to −15.1 eV, and can pull its centre too, which comes out at −5.53 eV, so neither is given as a value.", "Part of In 5p lies far down, among the s bands, which pull its lower mark down to −15.0 eV, and can pull its centre too, which comes out at −5.54 eV, so neither is given as a value.", "The rest of the states lies in shells that aren't named, such as most elements' outer s, or in no orbital, as between the atoms. At the conduction-band bottom it is so large that the named shells are a poor description. Most metals' empty p shells aren't projected on, so their neighbours' counts and shares take in part of that weight.", "The remaining notes are on the crystal's structure and ground state.", "The crystal's relaxation moved far from the starting structure.", "Started from a learned potential's guess instead, DFT relaxes the crystal into another form, with space group C2/c and 25.74 Å³ per atom, which is 14 meV per atom lower, and which the energy above the hull doesn't count."]}, "run_times": {"this_property": ["Our DFT code, r²SCAN+rVV10 single point with density of states (20 atoms, 36 k-points, 392-point k-mesh for the density of states): 61 s on 16 vCPUs (Intel Xeon)."]}}